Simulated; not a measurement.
{"material": "amorphous Y₈₄Hf₉Ti₇ oxide", "family": "amorphous high-κ oxides", "design": {"base": "Y", "second": "Ti", "second_percent": 7, "third": "Hf", "third_percent": 9, "fourth": null, "fourth_percent": 0, "nitrogen": 0}, "nominal_atomic_percent": {"Hf": 3.49, "O": 61.24, "Ti": 2.71, "Y": 32.56}, "method": "One cell of this glass, which learned potentials quenched from the melt and DFT then relaxed. One cell's values scatter about the glass's. Springs kept the hot anions from pairing. So fast a quench leaves more disorder than a real glass has, and the composition may really crystallise or unmix. VASP then calculated the cells in r²SCAN+rVV10 at one k-point, without spin. A cell counts as relaxed if no force is over 0.15 eV/Å. A learned potential proposes how the ions follow a strain or a field, and directions in which it slides are pinned. That can leave one cell's modulus a fifth too high. The moduli are Voigt's averages, an upper bound. Neighbours are counted within 1.32 times the cation's usual distance to its three nearest anions, and their means are over the cations. The mean bond length averages each kind of bond's median. The formation energy is from the elements' crystals and molecules, whose runs had their own cutoff and k-meshes, with no correction. The electrons' responses are plain r²SCAN's. The spectrum is of independent electrons on a finer mesh, with the empty bands raised by HSE06's shift. Tauc's line is fitted where α is 30,000 to 200,000 per cm, and no gap is given where it ends well below the cells' lowest transitions. The index is at 633 nm, from ε∞ in a finite field, with that spectrum's dispersion.", "check_against_measurements": {"summary": "Against measurements on dense films and bulk glasses of oxides and oxynitrides, this method's mean error, and its root-mean-square error in a change, were: density 1% low and 5% (45 cases); Young's modulus 18% low and 21% (29 cases); index 1% high and 3% (34 cases); dielectric constant κ 3% low and 37% (76 cases); Tauc gap 13% low and 23% (31 cases, and 1 with no value). Over amorphous materials of all sorts, they were 1% high and 2% for 50 bond lengths, and 1% high and 13% for 53 coordination numbers. No formation energy or thermal conductivity was compared.", "properties": {"density": {"bar": "met", "least_change_taken_as_resolved": "12%"}, "Young's modulus": {"bar": "missed, with an error in a change of 21% (23% among films), against a bar of 11% and 64% for predicting no change", "least_change_taken_as_resolved": "26%"}, "refractive index": {"bar": "missed, with an error in a change of 4.1% among films, against a bar of 3.5% and 19% for predicting no change", "least_change_taken_as_resolved": "7%"}, "dielectric constant κ": {"bar": "missed, with an error in a change of 37% (45% among films), against a bar of 15% and 90% for predicting no change", "least_change_taken_as_resolved": "57%"}, "Tauc gap": {"bar": "missed, with an error in a change of 23%, against a bar of 9% and 39% for predicting no change", "least_change_taken_as_resolved": "26%"}, "mean bond length": {"bar": "missed, with an error in a change of 2.7% among films, against a bar of 2% and 22% for predicting no change", "least_change_taken_as_resolved": "4%"}, "mean coordination number": {"bar": "missed, with an error in a change of 13% (15% among films), against a bar of 10% and 69% for predicting no change", "least_change_taken_as_resolved": "17%"}}}, "atoms_in_the_cell": {"Hf": 3, "O": 60, "Ti": 3, "Y": 32}, "density_g_per_cm3": 5.425, "youngs_modulus_gpa": 123.135, "mean_coordination": 6.289, "mean_bond_length_angstrom": 2.25, "formation_energy_ev_per_atom": -3.774, "bulk_modulus_gpa": 116.594, "shear_modulus_gpa": 46.502, "failures": [], "structure_from_the_learned_potential": {"cubic_cell_side_angstrom": 11.121, "positions_angstrom": {"Hf": [[10.279, 6.813, 0.367], [5.973, 5.836, 4.015], [1.849, 1.186, 3.348]], "O": [[6.801, 1.945, 5.37], [7.5, 5.371, 7.81], [8.159, 2.301, 10.644], [2.748, 1.686, 9.324], [10.166, 9.032, 2.324], [8.556, 2.953, 7.078], [10.124, 10.999, 9.696], [3.148, 10.699, 3.544], [8.983, 7.81, 4.652], [9.619, 3.267, 2.011], [8.717, 10.479, 5.39], [2.206, 4.789, 2.171], [4.368, 4.245, 0.146], [2.53, 9.798, 10.63], [2.734, 2.001, 1.672], [10.58, 5.667, 4.509], [10.251, 1.015, 6.969], [7.045, 10.201, 10.699], [5.405, 1.607, 11.061], [0.513, 0.406, 1.839], [7.313, 5.267, 10.564], [8.514, 7.737, 10.878], [0.754, 8.081, 4.397], [4.195, 4.752, 7.56], [3.736, 8.055, 4.692], [5.107, 7.771, 8.61], [10.926, 2.842, 9.858], [6.54, 7.686, 3.164], [0.484, 6.706, 1.983], [10.49, 5.182, 7.296], [8.051, 8.193, 7.327], [4.689, 10.303, 1.122], [7.594, 4.738, 4.919], [3.427, 2.22, 4.229], [10.176, 5.375, 10.199], [0.758, 0.005, 4.615], [2.315, 5.682, 5.597], [6.154, 10.4, 3.657], [6.304, 3.06, 8.847], [4.386, 5.967, 2.753], [0.009, 8.533, 10.885], [9.187, 6.42, 2.076], [9.34, 1.874, 4.565], [5.241, 7.418, 0.363], [4.885, 4.339, 4.859], [6.193, 6.904, 5.744], [8.743, 0.283, 1.676], [6.726, 4.771, 2.319], [4.204, 10.596, 6.252], [4.794, 11.011, 9.023], [1.915, 6.35, 9.918], [7.61, 0.199, 7.54], [0.921, 2.958, 4.237], [10.894, 8.339, 7.719], [4.274, 2.05, 7.007], [1.951, 10.734, 7.677], [6.059, 2.192, 2.538], [1.268, 3.108, 7.356], [2.821, 8.011, 1.84], [2.327, 7.99, 7.135]], "Ti": [[10.239, 7.435, 3.382], [8.373, 1.244, 6.214], [3.652, 0.433, 7.745]], "Y": [[2.273, 9.672, 5.468], [6.808, 0.918, 9.399], [8.619, 3.984, 9.165], [7.119, 6.68, 1.218], [1.225, 9.34, 1.413], [7.849, 3.096, 3.494], [6.481, 3.512, 0.425], [4.037, 3.6, 2.533], [0.597, 6.851, 6.272], [0.123, 4.454, 2.788], [3.351, 6.188, 0.545], [9.172, 9.81, 0.134], [4.61, 8.868, 2.789], [9.446, 9.906, 7.526], [2.384, 6.629, 3.557], [0.584, 1.206, 8.573], [4.218, 3.351, 9.196], [6.492, 0.274, 1.579], [4.878, 9.194, 10.319], [9.952, 10.985, 3.626], [3.395, 0.737, 0.095], [0.731, 4.671, 9.015], [7.123, 8.9, 5.108], [7.101, 7.084, 9.024], [1.468, 8.587, 9.067], [10.051, 1.802, 0.52], [6.296, 3.767, 6.672], [10.66, 3.133, 6.0], [8.64, 6.187, 6.177], [2.949, 3.619, 5.901], [5.001, 0.83, 4.731], [4.152, 6.887, 6.779]]}}, "structure_relaxed_by_dft": {"cubic_cell_side_angstrom": 11.113, "positions_angstrom": {"Hf": [[10.264, 6.808, 0.375], [5.973, 5.829, 4.021], [1.849, 1.182, 3.349]], "O": [[6.796, 1.949, 5.352], [7.483, 5.372, 7.813], [8.157, 2.296, 10.637], [2.742, 1.676, 9.316], [10.149, 9.029, 2.321], [8.542, 2.959, 7.065], [10.116, 10.988, 9.689], [3.145, 10.684, 3.534], [8.982, 7.82, 4.67], [9.608, 3.263, 2.015], [8.706, 10.474, 5.386], [2.203, 4.793, 2.155], [4.372, 4.247, 0.139], [2.527, 9.788, 10.625], [2.732, 2.002, 1.678], [10.563, 5.664, 4.509], [10.237, 1.026, 6.964], [7.037, 10.19, 10.692], [5.392, 1.611, 11.034], [0.509, 0.404, 1.838], [7.315, 5.261, 10.562], [8.503, 7.726, 10.883], [0.767, 8.074, 4.383], [4.199, 4.737, 7.558], [3.759, 8.036, 4.688], [5.087, 7.764, 8.608], [10.907, 2.839, 9.84], [6.543, 7.676, 3.177], [0.48, 6.713, 1.984], [10.473, 5.181, 7.3], [8.033, 8.195, 7.344], [4.678, 10.305, 1.118], [7.592, 4.739, 4.911], [3.417, 2.215, 4.232], [10.18, 5.372, 10.196], [0.753, 11.106, 4.61], [2.305, 5.669, 5.591], [6.157, 10.391, 3.641], [6.313, 3.056, 8.846], [4.397, 5.965, 2.729], [0.013, 8.519, 10.879], [9.177, 6.414, 2.093], [9.336, 1.871, 4.561], [5.252, 7.428, 0.365], [4.87, 4.344, 4.857], [6.204, 6.89, 5.754], [8.731, 0.294, 1.674], [6.711, 4.755, 2.323], [4.221, 10.578, 6.24], [4.798, 11.009, 9.011], [1.931, 6.355, 9.878], [7.599, 0.199, 7.526], [0.913, 2.952, 4.231], [10.887, 8.344, 7.693], [4.274, 2.046, 7.003], [1.957, 10.726, 7.656], [6.033, 2.186, 2.537], [1.26, 3.11, 7.356], [2.824, 7.998, 1.834], [2.322, 7.979, 7.118]], "Ti": [[10.218, 7.431, 3.386], [8.366, 1.246, 6.202], [3.66, 0.427, 7.728]], "Y": [[2.277, 9.656, 5.464], [6.819, 0.909, 9.39], [8.622, 3.98, 9.154], [7.109, 6.666, 1.23], [1.224, 9.321, 1.431], [7.836, 3.087, 3.491], [6.482, 3.504, 0.421], [4.041, 3.604, 2.539], [0.59, 6.852, 6.259], [0.117, 4.455, 2.786], [3.362, 6.183, 0.534], [9.168, 9.799, 0.148], [4.613, 8.857, 2.781], [9.431, 9.906, 7.516], [2.39, 6.618, 3.551], [0.589, 1.204, 8.559], [4.224, 3.331, 9.193], [6.483, 0.276, 1.572], [4.873, 9.199, 10.304], [9.938, 10.977, 3.62], [3.382, 0.735, 0.099], [0.737, 4.667, 9.003], [7.1, 8.898, 5.118], [7.085, 7.077, 9.036], [1.47, 8.585, 9.054], [10.053, 1.804, 0.52], [6.293, 3.759, 6.674], [10.64, 3.143, 5.991], [8.624, 6.194, 6.183], [2.942, 3.611, 5.906], [5.002, 0.83, 4.717], [4.149, 6.87, 6.777]]}}, "run_times": ["melt and quench on the learned potential PET-MAD-S 1.6 (with VASP's single points, to correct its pressure), 6 runs (98 to 101 atoms): 6,590 to 10,818 s each on 4 vCPUs (AMD EPYC).", "r²SCAN+rVV10 relaxation in VASP, 6 runs (98 to 101 atoms): 513 to 760 s each on 16 vCPUs (AMD EPYC).", "r²SCAN response to a field in VASP, 4 runs (98 to 101 atoms): 2,272 to 2,781 s each on 16 vCPUs (AMD EPYC).", "r²SCAN+rVV10 force constants in VASP, 4 runs (98 to 101 atoms): 528 to 868 s each on 16 vCPUs (AMD EPYC, Intel Xeon).", "r²SCAN+rVV10 elastic constants in VASP, 6 runs (98 to 101 atoms): 1,281 to 1,964 s each on 16 vCPUs (AMD EPYC, Intel Xeon).", "HSE06 levels in VASP, 4 runs (98 to 101 atoms): 434 to 842 s each on 16 vCPUs (AMD EPYC, Intel Xeon).", "r²SCAN optical spectrum in VASP, 4 runs (98 to 101 atoms): 1,070 to 1,776 s each on 16 vCPUs (AMD EPYC)."]}